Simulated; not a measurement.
{"compound": "Ga(C8H18PS2)3", "formula": "C24H54GaP3S6", "g_per_mol": 697.7, "ligands_with_charges_guessed_from_their_bond_lengths": {"C8H18PS2": "CC(C)CP(=S)([S-])CC(C)C, bound 2 by 1 S, 1 by 2 S"}, "crystal": "The start is a measured structure (at 293 K, Jin-Ho Park et al., 2001, doi:10.1021/ic001331f; COD 4319933). As it's used here, it's in Cc and is made of molecules, with 2 C24H54GaP3S6 in a primitive cell.", "method": "Plane-wave PAW DFT in VASP 6.6.1, at 520 eV, without spin–orbit coupling. rev-vdW-DF2 relaxed the crystal, with its cell and in its starting symmetry unless a mode at Γ proved clearly unstable, and the free molecule. r²SCAN-D4, r²SCAN+rVV10 and, in all but the dearest crystals, PBE0-D4 are single points on those structures. The compound is taken to stay this crystal and to evaporate whole: melting, other crystal forms, the loss of a ligand and decomposition weren't calculated, so a value doesn't show that it can be sublimed. Each molecule is in a cube that keeps it over 9 Å from its images, with a dipole correction. The crystal's k-mesh is 2×2×2 for its energies, in a primitive cell of 10.8×13.9×14.0 Å, and repeats over at least 10.5 Å for its relaxation. PBE0's exact exchange is cut off at 7 Å in both phases. No larger or smaller molecule was tried in the vapour. Its vibrations weren't calculated, so it has no vapour pressure, and the crystal's stability is untested.", "known_errors": ["In a check against measurements, rev-vdW-DF2 met our marks for enthalpies and temperatures, but missed our mark for changes between like compounds. They're mostly halides, carbonyls, cyclopentadienyls and β-diketonates, with no amide or alkoxide. Some vibrations, single points and gases' shapes were redone after its first scores.", "On 69 measured crystals the enthalpy's mean error was 13% in rev-vdW-DF2, 13% in r²SCAN-D4, 19% in r²SCAN+rVV10 and 11% in PBE0-D4, with biases of +8%, +3%, +17% and +3%. Part of that is the measurements', as two of one compound differ by 13% on average, in the 39 that have several. In rev-vdW-DF2 the change between 92 like pairs was off by 14 kJ/mol (81% of its mean size), with the right sign in 40 of the 53 changes of 10 kJ/mol or more.", "On 29, the kelvins at which a measured pressure is reached were off by 8%, 12%, 8% and 12%, in that order of methods, and the pressures by a mean 1.0, 1.6, 1.0 and 1.7 powers of ten. For the 16 metal-organics, hypothetical packings included, log10 of the calculated pressure over the measured one averaged +1.2, +1.9, +0.1 and +2.4, and 9 M(acac)3's entropies of sublimation were 12 to 20% too high, which r²SCAN+rVV10's high enthalpies offset.", "Hypothetical packings were off by 24% in 25 enthalpies and 15% in 6 temperatures, in rev-vdW-DF2. The worst temperature, ZrBr4's, was off by -44%.", "A second DFT program, our DFT code, repeated 44 early crystals' static energies on the same structures. It differed by a mean 1.5% in r²SCAN+rVV10, but was always lower in rev-vdW-DF2: by 4 to 7% for compounds with carbon, and by up to 18% for halides.", "In small crystals, 680 eV (six tested) or finer grids (five) moved the static energies by 0.6% at most. Another 3 Å on the least vacuum and the mesh's least repeat (eleven) moved them by up to 0.3%, or 2% in SbI3. A larger cell for the vibrations moved six crystals' entropies by up to 1.6%, and their lowest optical modes by up to 7%, but in 39 whose first cell had forces of over 0.04 eV/Å it moved the entropy by up to 6%, and in 17 of those a low mode by 10 to 58%. ", "For a random 30 early molecules of over 35 atoms, a longer search of the gas's shapes, from another seed, gained at most 0.6 kJ/mol (0.3% of the static energy). "], "spin": {"net_unpaired_electrons": "0", "about": "No other spin of the crystal's own molecule was calculated."}, "sublimation": [{"change": "Ga(C8H18PS2)3, crystal → Ga(C8H18PS2)3, gas", "static_energy_kJ_per_mol": {"rev-vdW-DF2": 205.7, "r²SCAN-D4": 179.2, "r²SCAN+rVV10": 203.6, "PBE0-D4": 179.6, "range": "26.5 kJ/mol, 14% of their mean size"}, "enthalpy_at_298_K_kJ_per_mol_guessed_as_2RT_less": {"rev-vdW-DF2": 200.7, "r²SCAN-D4": 174.3, "r²SCAN+rVV10": 198.6, "PBE0-D4": 174.6, "range": "26.4 kJ/mol, 14% of their mean size"}}], "parts_of_the_first_static_energy_kJ_per_mol": {"parting_the_rigid_molecules_in_rev-vdW-DF2": 226.4, "their_relaxing_in_the_gas_in_rev-vdW-DF2": -20.7, "the_D4_term_of_r²SCAN-D4": 119.1, "the_D4_term_of_PBE0-D4": 185.2}, "in_rev-vdW-DF2": {"mean_bonds_Å": {"measured": {"Ga–S": 2.292}, "relaxed_crystal": {"Ga–S": 2.31}, "gas": {"Ga–S": 2.333}}, "crystal": {"density_g_per_cm3": 1.283, "short_contacts_between_molecules_Å": {"S···H": 2.52, "C···H": 2.77, "H···H": 2.23}, "space_group": "Cc", "hall_symbol": "C -2yc", "cell_Å_and_degrees": [13.878, 24.211, 10.778, 90.0, 94.059, 90.0], "fractional_sites": "Ga 0.1107 0.2705 0.2830; S 0.0150 0.3508 0.0361; S 0.0187 0.2007 0.5035; S 0.0373 0.3468 0.3592; S 0.0062 0.2092 0.1855; S 0.2280 0.2942 0.1454; S 0.2333 0.2311 0.4116; P 0.0285 0.3932 0.1926; P 0.9392 0.1872 0.3462; P 0.3208 0.2541 0.2739; C 0.2183 0.4530 0.0073; C 0.6714 0.0355 0.1336; C 0.7783 0.4124 0.0885; C 0.7671 0.4518 0.3040; C 0.6857 0.2803 0.2728; C 0.6978 0.1815 0.2078; C 0.0133 0.0477 0.4550; C 0.0021 0.0371 0.2202; C 0.2503 0.1433 0.0830; C 0.3957 0.0926 0.1777; C 0.5056 0.3882 0.3569; C 0.3385 0.3765 0.4320; C 0.1443 0.4767 0.0917; C 0.8279 0.4170 0.2197; C 0.7552 0.2341 0.2408; C 0.0036 0.0775 0.3296; C 0.3247 0.1401 0.1945; C 0.4068 0.3603 0.3329; C 0.1346 0.4385 0.2054; C 0.9302 0.4415 0.2187; C 0.8286 0.2273 0.3525; C 0.9120 0.1142 0.3194; C 0.3824 0.1938 0.2148; C 0.4227 0.2977 0.3268; H 0.1968 0.4114 0.9743; H 0.2897 0.4499 0.0591; H 0.2261 0.4797 0.9257; H 0.6185 0.0528 0.1947; H 0.6747 0.0633 0.0531; H 0.7429 0.0359 0.1857; H 0.7067 0.3929 0.0907; H 0.8215 0.3876 0.0273; H 0.7679 0.4539 0.0469; H 0.8012 0.4543 0.3995; H 0.6946 0.4338 0.3091; H 0.7581 0.4943 0.2679; H 0.6335 0.2887 0.1935; H 0.7243 0.3191 0.2964; H 0.6456 0.2685 0.3537; H 0.6418 0.1898 0.1323; H 0.6614 0.1664 0.2894; H 0.7432 0.1480 0.1758; H 0.0151 0.0775 0.5324; H 0.9516 0.0195 0.4642; H 0.0801 0.0229 0.4645; H 0.9995 0.0594 0.1308; H 0.9382 0.0098 0.2189; H 0.0670 0.0107 0.2258; H 0.2101 0.1041 0.0721; H 0.2867 0.1506 0.9967; H 0.1975 0.1767 0.0925; H 0.4454 0.0870 0.2612; H 0.4391 0.1004 0.0974; H 0.3558 0.0538 0.1602; H 0.5529 0.3787 0.2818; H 0.5418 0.3738 0.4456; H 0.4976 0.4333 0.3622; H 0.3321 0.4219 0.4378; H 0.2654 0.3593 0.4135; H 0.3670 0.3612 0.5239; H 0.0737 0.4786 0.0367; H 0.8349 0.3750 0.2600; H 0.7939 0.2472 0.1594; H 0.0677 0.1045 0.3239; H 0.2864 0.1320 0.2794; H 0.3753 0.3738 0.2405; H 0.1277 0.4625 0.2916; H 0.1985 0.4116 0.2214; H 0.9519 0.4612 0.3091; H 0.9332 0.4737 0.1465; H 0.7934 0.2104 0.4333; H 0.8575 0.2682 0.3818; H 0.8597 0.1018 0.3869; H 0.8747 0.1113 0.2258; H 0.4144 0.2076 0.1287; H 0.4431 0.1869 0.2856; H 0.4491 0.2811 0.4186; H 0.4777 0.2888 0.2604"}, "gas": {"Ga(C8H18PS2)3": {"search": "The learned potential OrbMol-v2 relaxed 40 shaken starts, with any groups turned, and no other isomer tried. DFT relaxed the shape that it has in the crystal's start, and the potential's lowest. The first ended lower, by 3.4 kJ/mol.", "ligand_atoms_at_bonding_distance": "Ga has 4 S", "dipole_D": 2.95, "structure_Å": "Ga -0.577 -0.001 0.173; S 2.994 -0.319 -0.180; S -2.269 2.373 -0.081; S 0.550 1.214 1.720; S -0.321 0.484 -2.050; S 0.257 -2.288 0.171; S -2.641 -0.913 0.793; P 2.457 0.303 1.600; P -1.166 2.357 -1.729; P -1.705 -2.717 0.514; C 3.215 -3.220 3.785; C 4.923 -1.580 2.915; C 4.965 2.697 0.554; C 3.687 4.171 2.160; C 2.509 4.435 -2.048; C 1.331 3.172 -3.877; C -4.530 2.773 -4.040; C -3.041 0.778 -4.432; C -1.352 -3.109 -3.069; C -3.873 -3.118 -2.959; C -1.090 -4.874 4.068; C -1.207 -2.363 3.859; C 3.498 -2.118 2.758; C 3.680 2.859 1.370; C 1.513 3.312 -2.364; C -3.381 1.929 -3.479; C -2.578 -2.801 -2.205; C -0.966 -3.679 3.117; C 2.428 -1.023 2.882; C 3.469 1.661 2.318; C 0.201 3.588 -1.613; C -2.155 2.823 -3.204; C -2.541 -3.578 -0.871; C -1.918 -3.873 1.926; H 2.204 -3.639 3.656; H 3.291 -2.830 4.814; H 3.939 -4.044 3.684; H 5.180 -0.882 2.104; H 5.653 -2.405 2.884; H 5.046 -1.061 3.882; H 5.087 3.532 -0.154; H 4.954 1.758 -0.018; H 5.845 2.689 1.221; H 2.735 4.322 2.693; H 3.845 5.032 1.490; H 4.501 4.175 2.905; H 3.493 4.220 -2.492; H 2.644 4.560 -0.963; H 2.156 5.398 -2.456; H 2.308 3.052 -4.371; H 0.848 4.069 -4.303; H 0.725 2.291 -4.139; H -4.828 3.561 -3.331; H -4.234 3.258 -4.986; H -5.412 2.147 -4.245; H -2.222 0.157 -4.042; H -2.736 1.170 -5.418; H -3.919 0.131 -4.586; H -1.370 -2.506 -3.990; H -1.344 -4.173 -3.362; H -0.414 -2.890 -2.539; H -4.760 -2.829 -2.373; H -3.946 -4.196 -3.182; H -3.906 -2.575 -3.916; H -0.877 -5.826 3.556; H -2.106 -4.936 4.492; H -0.383 -4.775 4.907; H -0.528 -2.283 4.723; H -1.046 -1.484 3.217; H -2.242 -2.311 4.237; H 3.404 -2.547 1.744; H 2.826 2.889 0.668; H 1.922 2.362 -1.973; H -3.713 1.503 -2.513; H -2.579 -1.720 -1.973; H 0.062 -3.667 2.709; H 2.479 -0.520 3.866; H 1.426 -1.474 2.798; H 2.928 1.966 3.232; H 4.434 1.231 2.635; H -0.238 4.557 -1.922; H 0.399 3.654 -0.530; H -2.473 3.855 -2.969; H -1.490 2.877 -4.083; H -2.058 -4.564 -0.996; H -3.566 -3.760 -0.495; H -2.974 -3.793 2.245; H -1.779 -4.883 1.497"}}}, "run_times": ["r²SCAN single point on a molecule, to choose its spin, in VASP (88 atoms): 77 s on 32 vCPUs (AMD EPYC).", "rev-vdW-DF2 relaxation of a crystal and its cell in VASP (176 atoms): 1,132 s on 16 vCPUs (AMD EPYC).", "single points on a crystal, up to r²SCAN+rVV10, in VASP (176 atoms): 6,771 s on 16 vCPUs (AMD EPYC).", "single points in VASP, with no result as it passed its time limit: 54,004 s on 32 vCPUs (AMD EPYC).", "single points on a crystal, up to PBE0, in VASP (176 atoms): 40,410 s on 60 vCPUs (AMD EPYC).", "rev-vdW-DF2 single point on a molecule in its crystal's shape, in VASP (88 atoms): 204 s on 32 vCPUs (AMD EPYC).", "a search of a molecule's shapes, with the learned potential OrbMol-v2 (88 atoms): 357 s on 8 vCPUs (AMD EPYC).", "rev-vdW-DF2 relaxation of a molecule in VASP, 2 runs (88 atoms): 823 to 3,943 s each on 32 vCPUs (AMD EPYC, Intel Xeon).", "single points on a molecule, up to r²SCAN+rVV10, in VASP (88 atoms): 1,109 s on 32 vCPUs (AMD EPYC).", "single points on a molecule, up to PBE0, in VASP (88 atoms): 621 s on 32 vCPUs (Intel Xeon)."]}